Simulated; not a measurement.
{"step": "cyclo[CCHCH2CH(O)CHCH]* → cyclo[CCHCHCH(O)CHCH]* + H*", "face": "Ru(10-15)", "about": "Part of a network of reactions for the thermal atomic layer deposition of Ru on itself. The slab was cut from the crystal at rev-vdW-DF2's lattice (a = 2.711, c = 4.276 Å), and is 7.2 Å thick, with its lowest 50% of atoms held. It has narrow (0001) terraces, between steps of both close-packed sorts. In rev-vdW-DF2's tests of this slab with Cl, CO and an adatom, a finer k-mesh than the energies' moved an energy of adsorption by up to 0.01 eV (0.6%), a wider cell (where the site was the same) by 0.01 eV (0.6%), and more held layers by 0.13 eV (7.0%), where the percentages are of those energies' mean size.", "method": "Plane-wave PAW DFT in our DFT code. rev-vdW-DF2 made the structures and vibrations, from starts that learned potentials proposed, and r²SCAN+rVV10, optB88-vdW and RPBE are single points on those structures. optB88-vdW is close kin to rev-vdW-DF2, so their agreement shows little, and RPBE has no dispersion, so it binds large fragments too weakly. A star marks what is adsorbed. Each fragment is alone in its cell on a clean face, where a film that grows is crowded and rough. Energies are electronic, with no zero-point energy unless they say so. The slab is Ru80, with its lowest 40 atoms held, in a cell of 1.35 nm² by 25 Å, with a dipole correction. Its k-mesh is 2×2 shifted for structures and 3×3 for energies, which are extrapolated from a Gaussian smearing of 0.2 eV. Each energy had a search for lower electronic states. rev-vdW-DF2's also tested for a magnet, and the other methods have spin only where it found one. Wavenumbers are with the slab held still, so by the reduced mass the stretch of a bond to one of its atoms is too low, by up to about half where that atom is much the lighter. Reactants and products are each at their lowest found, and apart, from runs that aren't among those timed here. Atoms count as bonded within 1.22 times the sum of their covalent radii plus 0.1 Å, and hollows of different stacking aren't told apart.", "search": "The learned potential PET-MAD began 18 scans and 40 guesses with the bonds half made, and refined the lowest, which it also tried at 24 other places. Another learned potential climbed from 32 copies of the lowest tops. DFT tried 4 of the lowest paths, and a lower one may exist. Moves between sites and conformers are taken to be faster than the step. One calculator jumped between all these structures, which is the likely cause of any warning on its trajectory's energy.", "known_errors": ["Against 15 barriers of small molecules on Ru, Rh, Ir and NiAl, derived from measurements (three are those of functionals that match molecular beams, one of them RPBE), the mean absolute error was 0.41 eV (46% of the mean size) in rev-vdW-DF2, 0.50 (55%) in r²SCAN+rVV10, 0.35 (39%) in optB88-vdW and 0.16 (18%) in RPBE. On average rev-vdW-DF2 put the 7 from the gas 0.56 eV (77%) too low, the 5 splittings on the surface 0.29 eV (31%) too low and the 3 recombinations 0.28 eV (22%) too high. In rev-vdW-DF2, 29 differences between them of over 0.2 eV (0.87 on average) were 58% off, and 86% had the right sign. So rev-vdW-DF2 missed our pass mark (0.2 eV and 25%, with differences under 50% off and 85% right in sign). RPBE met it. Trends between faces are barely tested. No measured case had a halogen, a precursor or a large ligand, or was on Mo or a silicide.", "A random 162 steps were searched again on PET-MAD alone, about three times as hard and from another seed. In rev-vdW-DF2 its top was over 0.1 eV lower (about 14% of a typical barrier) in 24, and that much higher in 11. Only 10 of the lower ones were converged saddles that lead to the products, and those were at most 0.5 eV lower.", "As a test of the program alone, VASP made r²SCAN+rVV10 single points on the same structures for 1099 steps of smaller fragments without spin. Its barriers differed from our DFT code's by a mean 0.004 eV (0.6% of their mean size), and by at most 0.03."], "outcome": "The top is a saddle that was converged on DFT's forces, with a negative curvature along its mode. DFT relaxations from its two sides gave the structures before and after it. Those could stop at 0.05 eV/Å, so either may be a shelf and no true minimum.", "top_above_the_reactants_eV": {"rev-vdW-DF2": 0.47, "r²SCAN+rVV10": 0.56, "optB88-vdW": 0.53, "RPBE": 0.47, "range": "0.09 eV, 18% of their mean size (0.09 eV without RPBE)"}, "reaction_energy_eV": {"rev-vdW-DF2": -0.59, "r²SCAN+rVV10": -0.58, "optB88-vdW": -0.56, "RPBE": -0.58, "range": "0.03 eV, 5% of their mean size (0.03 eV without RPBE)", "signs": "agree"}, "rates": {"about": "By transition-state theory, at kT/h over the highest in free energy of the top and the two sides, with no tunnelling, diffusion or count of equivalent paths. Where two fragments meet, a constant is per site, and is to be multiplied by both coverages. The adsorbate's atoms vibrate harmonically on a rigid slab, with imaginary modes and those under 50 cm⁻¹ raised to that, which understates the entropy of what is loosely bound.", "°C": [200, 300, 400], "forward": {"rev-vdW-DF2_zero_point_change_to_the_top_eV": -0.12, "rev-vdW-DF2_prefactor_over_the_top_at_300_°C_per_s": "7.7e+12", "log10_rate_constant_per_s": {"rev-vdW-DF2": [9.2, 9.9, 10.3], "r²SCAN+rVV10": [8.2, 9.1, 9.7], "optB88-vdW": [8.5, 9.3, 9.9], "RPBE": [9.1, 9.8, 10.3], "range": [1.0, 0.8, 0.6], "range_without_RPBE": [1.0, 0.8, 0.6]}}, "backward": {"rev-vdW-DF2_zero_point_change_to_the_top_eV": -0.01, "rev-vdW-DF2_prefactor_over_the_top_at_300_°C_per_s": "6.3e+12", "log10_rate_constant_per_s": {"rev-vdW-DF2": [1.6, 3.6, 5.0], "r²SCAN+rVV10": [0.8, 2.9, 4.4], "optB88-vdW": [1.3, 3.3, 4.8], "RPBE": [1.7, 3.6, 5.0], "range": [0.9, 0.7, 0.6], "range_without_RPBE": [0.8, 0.7, 0.6]}}}, "in_rev-vdW-DF2": {"apart": {"cyclo[CCHCH2CH(O)CHCH]*": "O to 2 Ru; C to 1 Ru (×2); C to 2 Ru; C to 3 Ru", "H*": "H to 2 Ru", "cyclo[CCHCHCH(O)CHCH]*": "O to 1 Ru; C to 1 Ru (×4); C to 2 Ru"}, "along_the_path": {"before": {"eV_against_the_top_on_the_structures_mesh": -0.01, "parting_C11–H13_Å": 1.25, "bonded": "O to 1 Ru; C to 1 Ru (×4); C to 2 Ru; H to 1 Ru"}, "top": {"eV_against_the_top_on_the_structures_mesh": 0.0, "parting_C11–H13_Å": 1.39, "bonded": "O to 1 Ru; C to 1 Ru (×4); C to 2 Ru; H to 1 Ru"}, "after": {"eV_against_the_top_on_the_structures_mesh": -0.59, "parting_C11–H13_Å": 3.1, "bonded": "O to 1 Ru; C to 1 Ru (×4); C to 2 Ru; H to 2 Ru"}}, "at_the_top": {"bonds_to_the_slab_Å": {"O1–Ru(s)": [1.96], "C4–Ru(s)": [2.19], "C6–Ru(s)": [2.34], "C8–Ru(s)": [2.12, 2.14], "C9–Ru(s)": [2.3], "C11–Ru(s)": [2.32], "H13–Ru(s)": [1.74]}, "own_bonds_Å": {"O1–C2": 1.42, "C2–C4": 1.51, "C4–C6": 1.43, "C6–C8": 1.46, "C8–C9": 1.46, "C2–C11": 1.53, "C9–C11": 1.46, "C11–H13": 1.39}, "bader_charge_e": -1.02, "bader_charges_e": {"O1": -0.96, "C2": 0.55, "C4": -0.13, "C6": -0.12, "C8": -0.28, "C9": -0.12, "C11": -0.09}, "work_function_eV": {"clean": 4.87, "with_it": 4.53}, "d_band_centre_of_the_bonded_atoms_when_clean_eV": -1.46, "largest_move_of_a_slab_atom_Å": 0.18, "wavenumbers_cm-1": "515i 104 164 184 288 298 377 393 438 494 512 535 565 595 694 784 810 829 852 904 934 942 964 1085 1106 1121 1196 1241 1255 1290 1310 1327 1358 1617 2821 2848 2908 2975 3003", "structure_Å": "O1 0.00 0.00 1.89; C2 1.39 0.16 2.13; H3 1.50 0.25 3.24; C4 1.90 1.42 1.48; H5 1.51 2.34 1.94; C6 3.20 1.50 0.90; H7 3.68 2.50 0.89; C8 4.05 0.34 0.62; C9 3.44 -0.94 0.97; H10 4.12 -1.80 1.04; C11 2.17 -1.08 1.67; H12 2.17 -1.89 2.41; H13 1.21 -1.79 0.98; Ru(s) -0.58 -0.20 0.02; Ru(s) 1.47 1.41 -0.67; Ru(s) 3.81 0.25 -1.51; Ru(s) 6.03 0.49 -0.12; Ru(s) 1.82 -1.37 -0.60"}}, "run_times": ["a search for a fragment's poses with the learned potential PET-MAD (93 atoms): 728 s on 16 vCPUs (AMD EPYC).", "a search for a step's saddles with the learned potential PET-MAD (93 atoms): 976 s on 16 vCPUs (Intel Xeon).", "rev-vdW-DF2 search for a saddle and its ends in our DFT code, with the learned potential PET-MAD choosing the steps, 2 runs (93 atoms): 1,677 to 2,309 s each on 16 vCPUs (AMD EPYC, Intel Xeon).", "rev-vdW-DF2 relaxation of a slab in our DFT code (80 atoms): 45 s on 16 vCPUs (AMD EPYC).", "rev-vdW-DF2 single point on a slab in our DFT code, with a search for lower electronic states, 3 runs (80 to 93 atoms): 31 to 870 s each on 16 vCPUs (AMD EPYC, Intel Xeon).", "r²SCAN+rVV10 single point on a slab in our DFT code, with a search for lower electronic states, 2 runs (80 to 93 atoms): 170 to 263 s each on 16 vCPUs (AMD EPYC).", "optB88-vdW single point on a slab in our DFT code, with a search for lower electronic states, 2 runs (80 to 93 atoms): 45 to 77 s each on 16 vCPUs (AMD EPYC).", "RPBE single point on a slab in our DFT code, with a search for lower electronic states, 2 runs (80 to 93 atoms): 39 to 64 s each on 16 vCPUs (AMD EPYC).", "searches for saddles and their ends with a learned potential, and not DFT (93 atoms): 25 s on one shared H100.", "rev-vdW-DF2 force constants of an adsorbate by finite differences in our DFT code, 3 runs (93 atoms): 737 to 986 s each on 16 vCPUs (AMD EPYC, Intel Xeon)."]}